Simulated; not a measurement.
{"formula": "Cs2NaRhBr6", "space_group": "P-3m1", "property": "effective masses", "method": {"name": "r²SCAN+rVV10 without spin–orbit coupling or phonons, as the bare bands' conductivity masses, averaged over each edge's carriers at 300 K", "program": "The DFT code and BoltzTraP2 26.3.1"}, "notes": ["A carrier's mass is the harmonic mean over directions.", "The distance to the next band is the least at one k-point, among the states within 0.1 eV of the edge.", "The remaining notes are on the crystal's structure and ground state.", "In our tests on compounds of Rh, Ir, Pd, Pt or Au with oxygen or a halogen, the gap in r²SCAN+rVV10 was typically 30 to 50% narrower than HSE06's, which may itself be too wide."], "caution": "Some of these results are doubtful; see the notes after them.", "structure": {"cell": {"a": 7.46, "c": 6.652}, "sites": [["Cs", "2d", "1/3", "2/3", 0.2593], ["Na", "1a", 0, 0, 0], ["Rh", "1b", 0, 0, 0.5], ["Br", "6i", 0.1613, 0.8387, 0.7124]], "relaxed_in": "r²SCAN+rVV10", "starting_structure": "a calculated one, made by putting other elements into a structure from the Materials Project or the Crystallography Open Database and relaxing it with the learned potential PET-OMat"}, "values": {"electron_mass_mₑ": 1.3, "electron_masses_by_direction_mₑ": {"in the ab plane": 0.89, "along c": 28}, "electron_density_of_states_mass_mₑ": 4.4, "effective_density_of_conduction_states_at_300_K_per_cm3": 2.3e+20, "conduction_bottom_at": "L", "distance_to_the_next_conduction_band_eV": 0.34, "hole_mass_mₑ": 5.1, "hole_masses_by_direction_mₑ": {"in the ab plane": 4.9, "along c": 5.5}, "hole_density_of_states_mass_mₑ": 8.1, "effective_density_of_valence_states_at_300_K_per_cm3": 5.8e+20, "valence_top_at": "M", "distance_to_the_next_valence_band_eV": 0.0}, "ground_state": {"method": "r²SCAN+rVV10", "program": "dft", "energy_above_hull_meV_per_atom": 5, "magnetic_order": "none"}, "notes_on_the_results": {"on_the_method": {"known_error": "We have no test on bands as narrow as its holes', whose masses depend strongly on the functional, and whose real carriers often hop as small polarons."}}, "run_times": {"this_property": ["r²SCAN+rVV10 single point with band energies, 2 runs (10 atoms, 36 k-points): 17 s (bands at 27 k-points) and 18 s (bands at 23 k-points) on 4 vCPUs (Intel Xeon).", "r²SCAN+rVV10 single point with band energies, 4 runs (10 atoms, 36 k-points): from 10 s (bands at 164 k-points) to 16 s (bands at 320 k-points) on 16 vCPUs (Intel Xeon), summing to 52 s.", "BoltzTraP2, band interpolation and Boltzmann transport (10 atoms, 6 bands, 445 irreducible k-points): 8 s on 4 vCPUs (AMD EPYC).", "Together these used 17 vCPU-minutes."]}}